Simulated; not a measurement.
{"formula": "Sn2SiS4", "space_group": "P2_1/m", "property": "band gap", "method": {"name": "HSE06, without phonons or spin–orbit coupling, but for the values that name the coupling", "program": "dft", "known_error": "In our tests on 150 semiconductors to which it gave 1 to 4 eV, HSE06 missed the measured gap by 0.3 eV on average, and was up to about 1 eV too narrow in ionic ones."}, "notes": ["HSE06's band edges were sought on its k-mesh, at points where the ground state's bands lie at or near their edges, and where its own levels pointed to a narrower gap. So a place that symmetry doesn't fix is usually taken from those bands, and is only rough.", "The change that spin–orbit coupling makes to the gap is from HSE06 made self-consistent with it.", "Coordinates of k are in the reciprocal axes of the conventional cell."], "structure": {"cell": {"a": 6.469, "b": 6.467, "c": 8.482, "beta": 107.96}, "sites": [["Sn", "2e", 0.2197, 0.25, 0.4392], ["Sn", "2e", 0.2707, 0.25, 0.9376], ["Si", "2e", 0.6928, 0.25, 0.2803], ["S", "2e", 0.86, 0.25, 0.539], ["S", "2e", 0.9292, 0.25, 0.1537], ["S", "4f", 0.4761, 0.502, 0.2056]], "relaxed_in": "r²SCAN+rVV10", "starting_structure": "a calculated one from the Alexandria database"}, "values": {"band_gap_eV": 1.97, "gap_type": "indirect", "valence_top_at": "near k = (0.5, 0.17, 0)", "conduction_bottom_at": "zone-boundary point k = (0.5, 0, −0.5)", "least_direct_gap_eV": 2.43, "least_direct_gap_at": "zone-boundary point k = (0.5, 0, 0)", "band_gap_with_spin_orbit_eV": 1.95, "least_direct_gap_with_spin_orbit_eV": 2.39}, "measured": ["Measured on SiSn2S4 (monoclinic, P21/c): band gap 2.0 eV."], "ground_state": {"method": "r²SCAN+rVV10", "program": "dft", "energy_above_hull_meV_per_atom": 30, "band_gap_eV": 1.6, "band_gap_with_spin_orbit_eV": 1.58, "magnetic_order": "none"}, "notes_on_the_results": {"notes": ["The remaining notes are on the crystal's structure and ground state.", "Another structure of this formula, one built by analogy with a form of Pb₂SiSe₄, in space group P2_1/c, lies 26 meV per atom below the crystal."]}, "run_times": {"this_property": ["HSE06 single point with band energies, 2 runs (14 atoms): 12 s (12 k-points, bands at 4 k-points) and 17 s (30 k-points, bands at 9 k-points) on 16 vCPUs (AMD EPYC).", "HSE06+SOC single point with band energies (14 atoms, 12 k-points, bands at 4 k-points): 62 s on 16 vCPUs (AMD EPYC).", "Together these used 24 vCPU-minutes."]}}